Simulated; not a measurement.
{"formula": "NbMo3Fe8", "space_group": "P3m1", "property": "relaxed structure and formation energy", "method": {"name": "r²SCAN", "program": "dft", "known_error": "On magnetic metals in our tests, it missed measured formation enthalpies by 0.08 eV per atom and volumes by 2% on average. Its competing phases and elements may have used any of our builds. Put on one zero, their energies agreed within 0.13 meV per atom in nine of ten, but about one magnetic run in fifty ended in another state."}, "notes": ["A learned potential took the relaxation's first steps, and DFT finished it. No distortion of lower symmetry was looked for, except any that an order of spins or orbitals brings, so the crystal may be unstable against one.", "The hull is built from a list of measured and predicted phases of these elements, in the same method. Most of those were relaxed by a learned potential and then loosely by DFT, which in a few left the potential's cell as it was.", "In our tests the cohesive energies of 22 transition metals missed by 0.4 eV per atom on average, and a compound carries its elements' errors in proportion.", "The states at the Fermi level are averaged over about 0.1 eV.", "A label such as Mo1 counts that element's sites, in the structure's order.", "The formation energy is relative to bcc Nb, bcc Mo and ferromagnetic bcc Fe.", "Our list of phases has no other structure of this formula, so none was compared.", "r²SCAN puts the magnetic metals Cr, Fe and Co too low in energy beside many of their compounds, so one that has been made can seem unstable, most of all where that element is among its competing phases. In our tests, the formation energies of CoSb, Co₂P, Zr₂Co, HfCo₂, FeGe, FeSi and Cr₃Si lay about 0.1 to 0.2 eV per atom above measured ones, but those of Pt's alloys with Cr or Fe (CrPt₃, FePt, FePt₃ and Fe₃Pt) lay about as far below.", "r²SCAN can give a metal moments that are too large, or that the real one lacks, and can choose the wrong order."], "structure": {"cell": {"a": 4.825, "c": 7.876}, "sites": [["Nb", "1a", 0, 0, 0], ["Mo", "1a", 0, 0, 0.3844], ["Mo", "1b", "1/3", "2/3", 0.4991], ["Mo", "1b", "1/3", "2/3", 0.8741], ["Fe", "1c", "2/3", "1/3", 0.4387], ["Fe", "1c", "2/3", "1/3", 0.938], ["Fe", "3d", 0.4972, 0.5028, 0.1905], ["Fe", "3d", 0.8358, 0.1642, 0.6875]], "relaxed_in": "r²SCAN", "before_relaxation": {"source": "a calculated one from the Alexandria database", "space_group": "P3m1", "cell": {"a": 4.7, "c": 7.826}, "sites": [["Nb", "1a", 0, 0, 0], ["Mo", "1a", 0, 0, 0.3673], ["Mo", "1b", "1/3", "2/3", 0.5006], ["Mo", "1b", "1/3", "2/3", 0.856], ["Fe", "1c", "2/3", "1/3", 0.432], ["Fe", "1c", "2/3", "1/3", 0.933], ["Fe", "3d", 0.4958, 0.5042, 0.1841], ["Fe", "3d", 0.8369, 0.1631, 0.6816]]}}, "values": {"formation_energy_eV_per_atom": 0.091, "energy_above_hull_meV_per_atom": 120, "cohesive_energy_eV_per_atom": 4.96, "band_gap_eV": 0.0, "states_at_fermi_level_per_eV_per_atom": 0.6, "unenhanced_sommerfeld_coefficient_mJ_per_K2_per_mol_of_atoms": 1.41, "density_g_per_cm3": 8.65, "volume_Å3_per_atom": 13.24, "magnetic_order": "ferromagnetic", "kind_of_order_is_decided_in_this_method": true, "net_moment_μB_per_formula_unit": 21.0, "dimensions_of_bonding": 3, "is_polar": true, "nearest_neighbours_Å": {"Fe–Fe": 2.37, "Mo–Fe": 2.75, "Nb–Fe": 2.82}, "neighbours": {"Nb": "12 Fe (3 at 2.82, 3 at 2.83 and 6 at 2.84 Å) and 4 Mo (3 at 2.96 and 1 at 3.03 Å)", "Mo1": "12 Fe (3 at 2.75, 3 at 2.82 and 6 at 2.86 Å), 3 Mo at 2.93 Å and 1 Nb at 3.03 Å", "Mo2": "12 Fe (3 at 2.79 and 9 at 2.83 Å) and 4 Mo (3 at 2.93 and 1 at 2.95 Å)", "Mo3": "12 Fe (6 at 2.82, 3 at 2.83 and 3 at 2.84 Å), 1 Mo at 2.95 Å and 3 Nb at 2.96 Å", "Fe1": "6 Fe (3 at 2.41 and 3 at 2.42 Å) and 6 Mo (3 at 2.82 and 3 at 2.83 Å) [icosahedron]", "Fe2": "6 Fe (3 at 2.43 and 3 at 2.44 Å), 3 Nb at 2.83 Å and 3 Mo at 2.83 Å [icosahedron]", "Fe3": "6 Fe at 2.37 to 2.45 Å, 4 Mo (1 at 2.79, 1 at 2.84 and 2 at 2.86 Å) and 2 Nb at 2.84 Å [icosahedron]", "Fe4": "6 Fe at 2.38 to 2.45 Å, 5 Mo (1 at 2.75, 2 at 2.82 and 2 at 2.83 Å) and 1 Nb at 2.82 Å [icosahedron]"}, "lowest_mixture_of_other_formulas": [{"formula": "Fe", "share_of_atoms": 0.667}, {"formula": "NbMo3", "space_group": "Fm-3m", "share_of_atoms": 0.333, "formation_energy_eV_per_atom": -0.089, "structure_is_from": "OQMD"}], "energy_above_that_mixture_meV_per_atom": 120}, "notes_on_the_results": {"notes": ["The relaxed crystal is itself among the listed phases, one from Alexandria."]}, "run_times": {"relaxation_and_ground_state": ["The learned potential PET-OMat, first guess at the structure, which DFT may not use (12 atoms): 9 s on 4 vCPUs (AMD EPYC).", "r²SCAN single point, 11 runs (12 atoms): from 13 s (75 k-points, spin-polarised) to 39 s (320 k-points, spin-polarised, light settings) on 4 vCPUs (AMD EPYC), summing to 5.2 min.", "r²SCAN single point, 15 runs (spin-polarised): from 13 s (12 atoms, 384 k-points, light settings) to 1.9 min (24 atoms, 192 k-points, light settings) on 16 vCPUs (AMD EPYC), summing to 8.4 min.", "r²SCAN relaxation, 4 runs (spin-polarised, 6 steps): from 21 s (12 atoms, 288 k-points) to 28 s (24 atoms, 144 k-points) on 16 vCPUs (AMD EPYC), summing to 1.7 min.", "r²SCAN single point with band energies (12 atoms, 800 k-points, bands at 190 k-points, spin-polarised): 41 s on 16 vCPUs (AMD EPYC).", "Together these used 3.2 vCPU-hours."]}}